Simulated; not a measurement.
{"formula": "Ta3NbS6", "space_group": "P6_322", "property": "band gap", "method": {"name": "HSE06, without phonons or spin–orbit coupling", "program": "dft", "known_error": "In our one test on a magnet of a 4d or 5d metal HSE06's gap was about 2 eV wider than the measured one, and in 44 magnetic insulators of 3d metals it missed by 0.7 eV on average."}, "notes": ["HSE06 with spin–orbit coupling isn't set up here for magnets.", "Spin–orbit coupling, which is left out, may change this gap.", "The remaining notes are on the crystal's structure and ground state.", "r²SCAN can choose the wrong magnetic order, or give one to a crystal that really has none."], "caution": "Some of these results are doubtful; see the notes after them.", "structure": {"cell": {"a": 5.774, "c": 12.749}, "sites": [["Ta", "2a", 0, 0, 0], ["Ta", "4f", "1/3", "2/3", 0.5015], ["Nb", "2c", "1/3", "2/3", 0.25], ["S", "12i", 0.0002, 0.3318, 0.8772]], "relaxed_in": "r²SCAN", "starting_structure": "a calculated one from the Open Quantum Materials Database"}, "values": {"band_gap_eV": 0.43, "gap_type": "indirect", "valence_top_at": "Γ", "conduction_bottom_at": "M", "least_direct_gap_eV": 0.65, "least_direct_gap_at": "Γ", "band_gap_with_spin_orbit_eV": null}, "ground_state": {"method": "r²SCAN", "program": "dft", "energy_above_hull_meV_per_atom": 0, "band_gap_eV": 0.19, "band_gap_with_spin_orbit_eV": 0.18, "magnetic_order": "antiferromagnetic"}, "notes_on_the_results": {"notes": ["HSE06 can hold up moments and open a false gap in a compound of a 4d or 5d metal that is really a metal, as many ruthenates and molybdates are.", "The remaining notes are on the crystal's structure and ground state.", "Calculated moments can open a gap as narrow as this crystal's in one that is really a metal, as r²SCAN's do in TaSe₂, though a real gap may also be wider."]}, "run_times": {"this_property": ["HSE06 single point with band energies, 2 runs (20 atoms, 32 k-points, spin-polarised): 58 s (bands at 1 k-point) and 2.1 min (bands at 3 k-points) on 16 vCPUs (AMD EPYC).", "HSE06 single point with band energies (20 atoms, 32 k-points, bands at 1 k-point, spin-polarised): 58 s on 32 vCPUs (AMD EPYC).", "PBEsol+U single point, 4 runs (20 atoms, 18 k-points, spin-polarised): 17 to 28 s each on 4 vCPUs (AMD EPYC), summing to 87 s.", "PBEsol+U search for the lowest filling of the orbitals (20 atoms, 18 k-points, spin-polarised, light settings): 36 s on 4 vCPUs (AMD EPYC).", "Together these used 88 vCPU-minutes."]}}